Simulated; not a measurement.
{"formula": "ZnP2", "space_group": "P4_32_12", "property": "spin–orbit splittings at the band edges", "method": {"name": "r²SCAN with spin–orbit coupling", "program": "dft", "known_error": "In our tests on 11 semiconductors with no atom heavier than tellurium, r²SCAN's split-off energies were typically 5% under the measured ones (in Carrier and Wei, arXiv:cond-mat/0403409), while its gaps are usually too narrow, and its spin splittings have had only one test against measurement (Sakano et al., arXiv:1205.3005)."}, "notes": ["The bands, and so the gap, were made self-consistent with spin–orbit coupling, with no atom moved.", "Coordinates of k are in the reciprocal axes of the conventional cell.", "The remaining notes are on the crystal's structure and ground state.", "The gap in r²SCAN is typically 20 to 30% too narrow, by our tests."], "structure": {"cell": {"a": 5.059, "c": 18.43}, "sites": [["Zn", "8b", 0.1373, 0.3456, 0.1991], ["P", "8b", 0.0087, 0.0178, 0.374], ["P", "8b", 0.1808, 0.6967, 0.441]], "relaxed_in": "r²SCAN", "starting_structure": "a measured one from the Crystallography Open Database"}, "values": {"r²SCAN_gap_without_the_coupling_eV": 1.63, "r²SCAN_gap_with_the_coupling_eV": 1.63, "valence_top_at": "near k = (0.39, 0.39, 0)", "conduction_bottom_at": "Γ", "valence_spin_splitting_meV": 10, "conduction_spin_splitting_meV": 0, "conduction_spin_splitting_coefficient_α_eV_Å": "under 0.05"}, "measured": ["The measured band gap is about 2.22 eV, an indirect gap, at 4.2 K, by optical absorption, on a single crystal, taken here to be of the form with space group P4_32_12 (Rubenstein and Dean, Journal of Applied Physics, 1970).", "A measured gap includes the effects of vibrations and of spin–orbit coupling, which usually narrow it, and an optical one is lower again by the exciton's binding. Where the gap is indirect, a value that isn't said to be direct or indirect may be the lowest direct gap.", "Measured: band gap 2.1 eV (single crystal, indirect gap).", "Measured: band gap 2.14 eV (300 K, indirect absorption edge)."], "ground_state": {"method": "r²SCAN", "program": "dft", "energy_above_hull_meV_per_atom": 0, "magnetic_order": "none"}, "notes_on_the_results": {"notes": ["Without the coupling, neither edge is a threefold level that lies clear of the other bands, so no split-off energy is given.", "Spins at the valence edge: the band's two branches lie 9.6 meV apart. The edge is a valley away from the k-points at which time reversal makes them meet, so it has no Rashba coefficient.", "Spins at the conduction edge: the band's two branches lie within 1 meV of each other. Near Γ they have no splitting that is linear in k, or one with a coefficient under 0.05 eV Å."]}, "run_times": {"this_property": ["r²SCAN+SOC single point with band energies (24 atoms, 32 k-points, with a search for the band edges): 22 min on 16 vCPUs (Intel Xeon)."]}}